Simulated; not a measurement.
{"what": "Modifying a surface, as before an etch: N replaced by 3 F, on bare TiN(100)", "coverage": "2 exchanges in the cell, which is 2.8 per nm², or 1/4 for each (1×1) cell of the unreconstructed face", "series": "The coverage changes, through 1, 2, 4 and 6 in the cell.", "method": "Plane-wave PAW DFT in our DFT code, with a smooth cutoff centred on 570 eV, a shifted 4×4 mesh, a dipole correction, and Gaussian smearing of 0.2 eV, extrapolated to zero. Slabs and gases were relaxed in r²SCAN+rVV10. RPBE and rev-vdW-DF2 are single points on the r²SCAN+rVV10 structures and lattice, and of those only rev-vdW-DF2 has dispersion. The cell keeps the untreated lattice, so a modified layer can be strained. Energies have no zero-point, thermal or spin–orbit terms, and none is a barrier. Each slab's energy had a search for lower electronic states, spin-polarised ones included. Each gas is the lowest of a few shapes, in each functional's own lowest spin, which needn't be the measured ground state.", "starting_surface": "Ti₃₂N₃₂, over 71.4 Å². The slab was cut from the bulk crystal, with 4 atomic layers. The lowest 2 are held at the bulk's places.", "search": "Basin hopping with short anneals, on the learned potentials PET-MAD-XS and PET-MAD-S (1.6), which have no spin, tried 9,205 structures, with the added atoms on the surface, in its bonds and beneath it. From the lowest, 200 more were tried on another learned potential. The lowest structures on like materials and with other added elements were also tried here, first on a learned potential. The surface's own atoms could move, but none was added or lost beyond the exchange, which fixes only the net composition. A structure didn't count if a molecule had come off, if two like added atoms had bonded, if one lay among the held atoms, or if it stood over 6 Å above the starting top. DFT calculated 19 of them and relaxed 2, with PET-MAD-S choosing the optimiser's steps. DFT ranked them without spin, apart from the few that had a search for lower states, and then tried 11 of the others again with spin. The lowest in this cell needn't be the real surface's form, nor one that it can reach.", "known_errors": "This surface's values haven't been checked against measurements. On elemental metals, r²SCAN+rVV10 overbound 14 measured adatoms by a mean 12% of their bonds (0.41 eV), and RPBE erred by 5%. Against nine measured enthalpies of reactions among main-group gases, the bare electronic energies were off by a mean 2% (0.16 eV) in r²SCAN+rVV10, 8% in RPBE, 5% in rev-vdW-DF2 and 2% in HSE06. Against four of tungsten's fluorides, which also lack spin–orbit coupling, r²SCAN+rVV10 overbound by a mean 7% (0.9 eV). Removal energies haven't been checked against measurements, and aren't etch rates. They can jump by several eV between coverages, with how well the hole heals. Of about 1,600 whose remaining atoms another calculation also reached, a fifth were over 10% lower with the rest in its lowest known form. RPBE's removal energies can be far below the others'. In one test each on Si, TiN and HfO₂, relaxing the slabs in RPBE at its own volume raised them by 1, 5 and 19% (up to 0.65 eV), which closed under a fifth of that difference. A second search, twice as hard and from another seed, ended over 0.05 eV a cell above or below the first in 3 of 78 plain overlayers, and in 33 of 76 rebuilt layers. Those 33 differed by a median 3% of the mean reaction energy (0.04 eV), and four by over 10%. On the same structures and one k-point, VASP differed from our DFT code by a mean 0.7% in both 173 reaction energies (0.01 eV) and 100 removal energies (0.03 eV). Lower structures can still have been missed. A rebuilt layer's shift of levels depends on the structure that its search ended in, which all the methods share. In 76 such layers a second search moved it by a mean 22% (0.24 eV) in r²SCAN+rVV10, and by up to 2 eV, with a change of sign. It moved 78 plain overlayers' shifts by a mean 4%, and seven of those by 0.05 to 0.5 eV. We relaxed six structures on this face again in r²SCAN+rVV10, on a slab with two more free layers. That raised their mean reaction energies by 1 to 5% (0.05 to 0.13 eV), and moved their changes of the work function by at most 4%.", "lowest_structure_in_r²SCAN+rVV10": "Back bonds broken in the cell, besides those of the atoms that were exchanged: 3. Added atoms that lie beneath a neighbour: 0. Atoms other than H, N, O, S and halogens that lie over 1.2 Å from the starting places that they best match: 1 Ti (up to 5.1 Å; 1 lifted by over 1.5 Å, and at most 2.0). New bonds among the surface's own atoms: 1 Ti–N.", "reaction_energies_eV (negative is downhill)": [{"reaction": "N(surface) + 3 HF(g) → 3 F(surface) + NH₃(g)", "mean_from_the_starting_surface": {"r²SCAN+rVV10": -3.48, "RPBE": -2.52, "rev-vdW-DF2": -2.95}, "methods_on_its_sign": "they agree", "mean_from_1_to_2_in_the_cell": {"r²SCAN+rVV10": -3.38, "RPBE": -2.37, "rev-vdW-DF2": -2.84}}, {"reaction": "N(surface) + 3/2 F₂(g) → 3 F(surface) + 1/2 N₂(g)", "mean_from_the_starting_surface": {"r²SCAN+rVV10": -10.92, "RPBE": -9.82, "rev-vdW-DF2": -10.24}, "methods_on_its_sign": "they agree"}], "taking_off_an_atom": {"about": "The energy to take one atom of the surface into the gas, alone or with ligands from within 5 Å. PET-MAD-S ranked up to 12 unlike atoms that have enough within that reach, mostly with only their own and the nearest others, and DFT relaxed what the easiest of those left behind. That had no further search, so each value is an upper bound on its reaction's energy in this cell. A lone atom was taken from a modified site. Bonds and moves are net changes, since a like atom can drop into the hole. Only these products were tried.", "from_this_surface": [{"leaves_as": "Ti(g)", "its_unpaired_electrons_in_r²SCAN+rVV10": 4, "energy_eV": {"r²SCAN+rVV10": 6.9, "RPBE": 6.3, "rev-vdW-DF2": 7.51}, "methods_on_the_sign": "they agree", "bonds_cut": {"Ti–N": 3, "Ti–F": 3}, "atoms_tried": 7, "largest_move_of_the_rest_Å": 0.52}, {"leaves_as": "TiF₄(g)", "its_unpaired_electrons_in_r²SCAN+rVV10": 0, "energy_eV": {"r²SCAN+rVV10": 3.75, "RPBE": 1.66, "rev-vdW-DF2": 3.08}, "methods_on_the_sign": "they agree", "bonds_cut": {"Ti–N": 1, "Ti–F": 4}, "its_ligands": "It had 4 of its 4 ligands already.", "atoms_tried": 8, "largest_move_of_the_rest_Å": 0.15}, {"leaves_as": "NF₃(g)", "its_unpaired_electrons_in_r²SCAN+rVV10": 0, "energy_eV": {"r²SCAN+rVV10": 18.58, "RPBE": 15.84, "rev-vdW-DF2": 17.45}, "methods_on_the_sign": "they agree", "bonds_cut": {"Ti–N": 5, "Ti–F": 8}, "its_ligands": "It had none of its 3 ligands, and took 3 from other atoms.", "atoms_tried": 5, "largest_move_of_the_rest_Å": 0.19, "doubts": ["Some of these results are doubtful; see the notes after them."], "notes_on_the_results": {"doubts": ["It's magnetic in r²SCAN+rVV10 (1.1 μB over all atoms) but hardly or not at all in rev-vdW-DF2, so that may be r²SCAN's known excess of magnetism."]}}], "from_the_starting_surface": [{"leaves_as": "Ti(g)", "its_unpaired_electrons_in_r²SCAN+rVV10": 4, "energy_eV": {"r²SCAN+rVV10": 8.52, "RPBE": 8.07, "rev-vdW-DF2": 9.17}, "methods_on_the_sign": "they agree", "bonds_cut": {"Ti–N": 5}, "atoms_tried": 1, "largest_move_of_the_rest_Å": 0.13}]}, "the_modified_layer": {"about": "All in r²SCAN+rVV10, as means over each group. For the surface's own atoms, two numbers are the values before and after the modification. Bonds are judged by distance. A back bond joins two of the starting surface's atoms, other than H and terminal groups, and counts as broken once it's 25% longer or another atom has gone into it. ICOHP (more negative for a stronger covalent bond, and not a bond energy) and the bond order ICOBI come from our DFT code's own, still provisional projection, and compare only between bonds of the same elements. Bader's charges are left out where their basins are in doubt. Löwdin's depend on the projection, and show only trends.", "added_atoms": [{"atoms": "4 F, bonded to 2 Ti", "height_over_those_Å": 1.1, "Bader_charge_e": -0.75, "Löwdin_charge_e": -0.5, "F–Ti": {"length_Å": 2.014, "range_Å": [1.93, 2.13], "ICOHP_eV": -3.14, "ICOBI": 0.37}}, {"atoms": "2 F, bonded to 4 Ti", "height_over_those_Å": 0.58, "Bader_charge_e": -0.83, "Löwdin_charge_e": -0.54, "F–Ti": {"length_Å": 2.242, "range_Å": [2.19, 2.28], "ICOHP_eV": -1.67, "ICOBI": 0.17}}], "lowest_and_highest_added_atom_over_the_starting_top_Å": [-0.05, 2.07], "mean_distance_to_the_nearest_like_added_atom_Å": {"F": 2.79}, "the_surface's_atoms": [{"atoms": "5 Ti, bonded to 1 F of the added atoms", "rise_Å": -0.03, "Bader_charge_e": [1.82, 1.83], "change_of_Löwdin_charge_e": 0.03, "back_bonds_an_atom": {"before": 5.4, "kept": 4.6, "lost_in_the_exchange": 0.8}, "kept_back_bonds": {"to": "N", "length_Å": [2.098, 2.072], "ICOHP_eV": [-3.35, -3.61], "ICOBI": [0.515, 0.561]}}, {"atoms": "2 Ti, bonded to 2 F of the added atoms", "rise_Å": 0.14, "Bader_charge_e": [1.84, 1.9], "change_of_Löwdin_charge_e": 0.07, "back_bonds_an_atom": {"before": 5.0, "kept": 4.0, "lost_in_the_exchange": 1.0}, "kept_back_bonds": {"to": "N", "length_Å": [2.086, 2.067], "ICOHP_eV": [-3.55, -3.69], "ICOBI": [0.585, 0.587]}}, {"atoms": "1 Ti, bonded to 3 F of the added atoms", "rise_Å": 0.14, "Bader_charge_e": [1.84, 1.85], "change_of_Löwdin_charge_e": 0.06, "back_bonds_an_atom": {"before": 5.0, "kept": 3.0, "lost_in_the_exchange": 2.0}, "kept_back_bonds": {"to": "N", "length_Å": [2.075, 2.019], "ICOHP_eV": [-3.6, -3.99], "ICOBI": [0.596, 0.63]}}, {"atoms": "1 lifted Ti, bonded to 4 F of the added atoms", "rise_Å": 2.05, "Bader_charge_e": [1.84, 1.99], "change_of_Löwdin_charge_e": 0.32, "back_bonds_an_atom": {"before": 5.0, "kept": 0.0, "broken": 3.0, "lost_in_the_exchange": 2.0, "new": {"N": 1.0}}}], "broken_back_bonds_in_the_cell": 3}, "levels_eV": {"work_function_before_and_after": {"r²SCAN+rVV10": [2.8, 3.73], "RPBE": [2.63, 3.6], "rev-vdW-DF2": [3.19, 4.04]}, "its_change": {"r²SCAN+rVV10": 0.93, "RPBE": 0.96, "rev-vdW-DF2": 0.85}}, "other_structures": {"others_that_r²SCAN+rVV10_relaxed_to_within_0.01_to_0.2_eV_a_cell": 0, "some_with_other_sites_or_bonds (which needn't be the next lowest)": [{"r²SCAN+rVV10_energy_above_this_one_eV_a_cell": 0.38, "added_atoms": "4 F bonded to 1 Ti; 2 F bonded to 5 Ti. Broken bonds of the surface's own: 0."}]}, "structure": {"about": "Relaxed in r²SCAN+rVV10, in Cartesian Å, and without its 32 deepest atoms.", "cell": [[8.449, 0.0, 0.0], [0.0, 8.449, 0.0], [0.0, 0.0, 26.0]], "added": ["F 8.28 0.00 10.46", "F 6.30 6.51 10.43", "F 4.40 0.11 10.40", "F 6.31 1.99 10.39", "F 6.38 4.19 8.37", "F 4.23 2.08 8.33"], "others": ["Ti 6.36 0.01 10.28", "N 0.01 2.14 8.38", "N 2.13 0.01 8.37", "Ti 6.51 2.01 8.37", "Ti 6.30 6.46 8.37", "Ti 4.12 8.31 8.37", "N 0.01 6.29 8.36", "Ti 0.05 8.41 8.34", "N 6.31 0.02 8.33", "N 2.00 4.20 8.32", "N 4.21 6.44 8.30", "Ti 1.96 2.15 8.23", "Ti 2.12 6.30 8.21", "Ti 0.11 4.28 8.21", "Ti 6.31 0.01 6.31", "N 6.32 2.13 6.29", "N 6.33 6.32 6.27", "N 4.21 0.02 6.27", "N 8.44 4.23 6.25", "N 2.12 2.11 6.25", "Ti 4.25 6.27 6.24", "N 0.01 8.45 6.24", "N 2.11 6.33 6.24", "Ti 2.21 4.22 6.23", "Ti 2.14 0.00 6.22", "Ti 8.42 2.11 6.22", "Ti 8.42 6.35 6.21", "N 4.24 4.21 6.20", "Ti 4.24 2.17 6.11", "Ti 6.26 4.22 6.09"]}, "run_times": ["r²SCAN+rVV10 relaxation of the starting surface in our DFT code, with other functionals' single points (64 atoms): 906 s on 16 vCPUs (AMD EPYC).", "r²SCAN+rVV10 relaxations of a gas in our DFT code, with other functionals' single points, 7 runs (1 to 5 atoms): 56 to 1,851 s each on 8 vCPUs (AMD EPYC).", "relaxations with the treatment undone, on the learned potential PET-MAD-S (1.6): 81 s on 32 vCPUs (Intel Xeon).", "r²SCAN+rVV10 relaxations of the surfaces that products leave behind, in our DFT code, with other functionals' single points, 2 runs (63 to 64 atoms): 399 to 1,924 s each on 32 vCPUs (AMD EPYC).", "basin hopping on the learned potentials PET-MAD-XS and PET-MAD-S (1.6), 2 runs (68 atoms): 531 to 1,014 s each on 16 vCPUs (AMD EPYC, Intel Xeon).", "random changes to structures, with no calculation: 7 s on 4 vCPUs (AMD EPYC).", "relaxations with a learned potential, and not DFT, 3 runs (68 atoms): 1 to 19 s each on one shared H100.", "r²SCAN+rVV10 relaxations of a coverage's candidates in our DFT code, with other functionals' single points, 2 runs (68 atoms): 1,164 to 3,294 s each on 32 vCPUs (AMD EPYC, Intel Xeon)."]}